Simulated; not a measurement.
{"formula": "AgHg2GaS4", "space_group": "I-42m", "property": "point defect", "of": {"defect": "Ag vacancy"}, "method": {"name": "DD-RSH-CAM supercell at one k-point, with the atoms held where r²SCAN left them after a search in PBEsol, and corrected for its size", "program": "VASP 6.6.1, with our DFT code for the band gap and the permittivities, and pydefect 0.10.1 for the correction", "known_error": "This sort of defect wasn't checked systematically, but donors' levels deeper than 0.1 eV were 0.4 eV from measured ones on average, and anion vacancies' 0.2 eV."}, "notes": ["Those differ slightly, which adds to the error of any difference between the runs, and can by itself fail a check.", "Charges from +1 to −1 were calculated, in a supercell of 48 atoms whose images lie 10.8 Å apart. There, at one mean-value k-point, away from Γ, VASP relaxed eight defect structures with PBEsol, and then, with r²SCAN, the best at each charge that the defect held. A relaxation stops, often at its first step in the second functional, once it is predicted to gain under 4 meV more in the first or 8 meV in the second, and that gain is counted. One that runs out of steps may have up to 50 meV left. The size correction (after Kumagai and Oba) uses a static permittivity of 13.5 to 19.1 by axis, from our DFT code's perturbation theory with r²SCAN. That functional gives this crystal a direct gap of only 0.53 eV, so the permittivity is a rough one, from a coarse k-mesh that avoids the points of high symmetry.", "Only the nearest neighbours are listed, so longer bonds may be left out.", "The remaining notes are on the crystal's structure and ground state.", "r²SCAN puts Cu's and Ag's filled d levels too high, so such a compound's gap is typically 0.6 to 1.1 eV too narrow, and can close."], "caution": "Some of these results are doubtful; see the notes after them.", "structure": {"cell": {"a": 5.841, "c": 11.124}, "sites": [["Ag", "2a", 0, 0, 0], ["Hg", "4d", 0, 0.5, 0.25], ["Ga", "2b", 0, 0, 0.5], ["S", "8i", 0.2304, 0.2304, 0.3856]], "relaxed_in": "r²SCAN", "starting_structure": "a calculated one, made by putting other elements into a structure from the Materials Project or the Crystallography Open Database and relaxing it with the learned potential PET-OMat"}, "values": {"host_band_gap_eV": 1.52, "stable_charges": [1, -1], "further_charges_may_be_stable": true, "transition_levels": [{"charges": "+1/-1", "above_valence_band_eV": 0.56, "below_conduction_band_eV": 0.96}]}, "ground_state": {"method": "r²SCAN", "program": "our DFT code", "energy_above_hull_meV_per_atom": 18, "magnetic_order": "none"}, "notes_on_the_results": {"notes": ["VASP then ran DD-RSH-CAM on two of the defect's structures and on the perfect cell, with the atoms held. Those are the states that were stable in r²SCAN or might become so, and the hybrid hasn't tested any other charge. The valence-band top is the perfect cell's highest level, moved by r²SCAN's step from its k-point to the true top, and the gap of 1.5 eV is DD-RSH-CAM's by our DFT code. These values leave out spin–orbit coupling, which hardly changes the ground state's gap. DD-RSH-CAM's share of exact exchange falls from 100% at short range to 12% at long range, which is the inverse of the crystal's electronic permittivity, and is half way between at 0.4 Å.", "As the Fermi level rises through the gap, the defect's charge goes from +1 to −1. (+1/−1) lies 0.56 eV above the valence-band top and 0.96 eV below the conduction-band bottom. It takes more than one electron at once (negative U), and there the charge 0 lies 0.53 eV higher by a hydrogen-like estimate.", "Counting from the valence-band top, the study from r²SCAN's energies, in HSE06's gap of 1.2 eV, has (+1/−1) at 0.24 eV. That puts (+1/−1) 0.95 eV below HSE06's conduction-band bottom.", "At a charge of −1, its 4 nearest S (at first 2.56 Å away) move about 0.15 Å inwards. At a charge of +1, one S atom nearby moves 1.0 Å, and then has 1 S at 2.09 Å and 1 Ga at 2.40 Å, while one other S atom moves 0.9 Å.", "The study in r²SCAN has these doubts, which the hybrid hasn't tested. With the Fermi level at the valence-band top, Hg on Ag's site and a distant vacancy of Hg together cost 0.7 eV less, so there this vacancy may turn into such a pair."]}, "run_times": {"this_property": ["Our DFT code, r²SCAN DFPT permittivity and Born charges with their ground state (8 atoms, 200 k-points, further k-points of its own for the field's response): 34 s on 16 vCPUs (AMD EPYC).", "Our DFT code, RPA@r²SCAN dielectric matrix at one q-point with its ground state (8 atoms, 4 k-points, 792 empty bands, 150 eV screening cutoff): 16 s on 16 vCPUs (AMD EPYC).", "Our DFT code, DD-RSH-CAM single point (8 atoms, 75 k-points): 45 s on 16 vCPUs (AMD EPYC).", "Our DFT code, DD-RSH-CAM's screened stand-in single point with band energies (8 atoms, 75 k-points, bands at 1 k-point): 68 s on 16 vCPUs (AMD EPYC).", "Our DFT code, HSE06 single point with band energies (8 atoms, 75 k-points, bands at 1 k-point): 32 s on 16 vCPUs (AMD EPYC).", "Our DFT code, r²SCAN single point with band energies (8 atoms, 5×5×5 k-mesh, bands at 4 k-points): 8 s on 4 vCPUs (AMD EPYC).", "Our DFT code, r²SCAN DFPT permittivity and Born charges with their ground state (8 atoms, 75 k-points): 8.0 min on 4 vCPUs (AMD EPYC).", "Our DFT code, r²SCAN DFPT Γ-point phonons with their ground state (8 atoms, 75 k-points): 7.8 min on 16 vCPUs (AMD EPYC).", "pydefect, finite-size charge corrections, 9 runs: 2 s each on 4 vCPUs, summing to 18 s.", "Its runs, timed or not, include those on the perfect crystal, and the semilocal search for the defect's structures."]}}